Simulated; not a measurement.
{"formula": "Sr3Cu2RhO9", "space_group": "P-3m1", "property": "relaxed structure and formation energy", "method": {"name": "r²SCAN", "program": "dft", "known_error": "On oxides and halides in our tests, it missed measured formation enthalpies by 0.07 eV per atom and volumes by 1% on average. Its competing phases and elements may have used any of our builds. Put on one zero, their energies agreed within 0.13 meV per atom in nine of ten, but about one magnetic run in fifty ended in another state."}, "notes": ["A learned potential took the relaxation's first steps, and DFT finished it. No distortion of lower symmetry was looked for, except any that an order of spins or orbitals brings, so the crystal may be unstable against one.", "The hull is built from a list of measured and predicted phases of these elements, in the same method. Most of those were relaxed by a learned potential and then loosely by DFT, which in a few left the potential's cell as it was.", "In our tests the cohesive energies of 22 transition metals missed by 0.4 eV per atom on average, and a compound carries its elements' errors in proportion.", "A label such as Sr1 counts that element's sites, in the structure's order.", "The formation energy is relative to fcc Sr (ferromagnetic in r²SCAN, unlike the real metal; the moments lower that metal by about 8 meV per Sr atom), fcc Cu, fcc Rh and O₂ molecules.", "Our list of phases has no other structure of this formula, so none was compared.", "Its gap is called direct or indirect in the zone of the magnetic cell, which is twice as large as the crystal's primitive cell and folds its bands.", "The calculation leaves out spin–orbit coupling, which is strong on Rh, and can change or remove the moments, and with them the order and any gap.", "r²SCAN can choose the wrong magnetic order, or give one to a crystal that really has none."], "caution": "Some of these results are doubtful; see the notes after them.", "structure": {"cell": {"a": 5.476, "c": 6.751}, "sites": [["Sr", "1a", 0, 0, 0], ["Sr", "2d", "1/3", "2/3", 0.3238], ["Cu", "2d", "1/3", "2/3", 0.8426], ["Rh", "1b", 0, 0, 0.5], ["O", "3e", 0.5, 0, 0], ["O", "6i", 0.1655, 0.8345, 0.6636]], "relaxed_in": "r²SCAN", "before_relaxation": {"source": "a calculated one from the Alexandria database", "space_group": "P-3m1", "cell": {"a": 5.556, "c": 6.836}, "sites": [["Sr", "1a", 0, 0, 0], ["Sr", "2d", "1/3", "2/3", 0.3243], ["Cu", "2d", "1/3", "2/3", 0.8431], ["Rh", "1b", 0, 0, 0.5], ["O", "3e", 0.5, 0, 0], ["O", "6i", 0.1666, 0.8334, 0.6644]]}}, "values": {"formation_energy_eV_per_atom": -1.674, "energy_above_hull_meV_per_atom": 48, "cohesive_energy_eV_per_atom": 4.62, "band_gap_eV": 0.2, "gap_is_direct": false, "least_direct_gap_eV": 0.42, "density_g_per_cm3": 6.03, "volume_Å3_per_atom": 11.69, "magnetic_order": "antiferromagnetic", "kind_of_order_is_decided_in_this_method": true, "net_moment_μB_per_formula_unit": 0.0, "dimensions_of_bonding": 3, "is_polar": false, "nearest_neighbours_Å": {"Cu–O": 1.9, "Rh–O": 1.92, "Sr–O": 2.7}, "neighbours": {"Sr1": "12 O (6 at 2.74 and 6 at 2.76 Å) [SrO₁₂ cuboctahedron]", "Sr2": "12 O (3 at 2.70, 6 at 2.74 and 3 at 2.79 Å) [SrO₁₂ cuboctahedron]", "Cu": "6 O (3 at 1.90 and 3 at 2.00 Å) [CuO₆ octahedron]", "Rh": "6 O at 1.92 Å [RhO₆ octahedron]", "O1": "2 Cu at 1.90 Å (180° apart) and 4 Sr (2 at 2.70 and 2 at 2.74 Å)", "O2": "1 Rh at 1.92 Å, 1 Cu at 2.00 Å (Rh–O–Cu 178°) and 4 Sr (2 at 2.74, 1 at 2.76 and 1 at 2.79 Å)"}, "shortest_distances_of_other_pairs_Å": {"Sr–Cu": 3.25, "Sr–Rh": 3.38, "Cu–Cu": 3.81, "Sr–Sr": 3.84, "Cu–Rh": 3.92}, "lowest_mixture_of_other_formulas": [{"formula": "SrCu2O4", "space_group": "I4_1/a", "share_of_atoms": 0.467, "formation_energy_eV_per_atom": -1.467, "structure_is_by_analogy": true}, {"formula": "SrRhO3", "space_group": "Cmcm", "share_of_atoms": 0.333, "formation_energy_eV_per_atom": -1.853, "structure_is_by_analogy": true}, {"formula": "SrO2", "space_group": "C2/c", "share_of_atoms": 0.2, "formation_energy_eV_per_atom": -2.097, "structure_is_from": "OQMD"}], "energy_above_that_mixture_meV_per_atom": 48}, "notes_on_the_results": {"notes": ["Through its 12 O, Sr1 shares faces with 6 Sr, 6 Cu and 2 Rh, and corners with 12 Sr. Through its 12 O, Sr2 shares faces with 6 Sr, 5 Cu and 3 Rh, and corners with 12 Sr. Through its 6 O, Cu shares faces with 8 Sr, and corners with 3 Cu (Cu–O–Cu 180°) and 3 Rh. Through its 6 O, Rh shares faces with 8 Sr, and corners with 6 Cu.", "The SrO₂ in the mixture lies 9 meV per atom below a measured form, which is in space group I4/mmm (COD 1010114).", "Without a U, the gap in r²SCAN of a compound with moments on an open d shell can be several times too narrow."]}, "run_times": {"relaxation_and_ground_state": ["The learned potential PET-MAD, first guess at the structure, which DFT may not use (15 atoms): 11 s on 4 vCPUs (AMD EPYC).", "r²SCAN single point, 7 runs (15 atoms): from 12 s to 30 s (both of those: 72 k-points, spin-polarised) on 4 vCPUs (Intel Xeon), summing to 2.3 min.", "r²SCAN single point, 10 runs (spin-polarised): from 7 s (30 atoms, 72 k-points, light settings) to 49 s (15 atoms, 486 k-points) on 16 vCPUs, summing to 3.4 min.", "r²SCAN relaxation, 5 runs (spin-polarised): from 12 s to 36 s (both of those: 15 atoms, 288 k-points, 5 steps) on 16 vCPUs, summing to 92 s.", "r²SCAN single point (30 atoms, 72 k-points, spin-polarised, light settings): 11 s on 16 vCPUs (AMD EPYC).", "r²SCAN single point with band energies, 3 runs (30 atoms, 243 k-points, spin-polarised): from 21 s (bands at 33 k-points) to 28 s (bands at 58 k-points) on 16 vCPUs (AMD EPYC), summing to 70 s.", "Together these used 1.8 vCPU-hours."]}}